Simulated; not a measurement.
{"formula": "CuCrZrS4", "space_group": "P2/m", "property": "relaxed structure and formation energy", "method": {"name": "r²SCAN", "program": "dft", "known_error": "On compounds other than oxides and halides in our tests, it missed measured formation enthalpies by 0.06 eV per atom and volumes by 1.6% on average. Its competing phases and elements may have used any of our builds. Put on one zero, their energies agreed within 0.13 meV per atom in nine of ten, but about one magnetic run in fifty ended in another state."}, "notes": ["The hull is built from a list of measured and predicted phases of these elements, in the same method. Most of those were relaxed by a learned potential and then loosely by DFT, which in a few left the potential's cell as it was.", "In our tests the cohesive energies of 22 transition metals missed by 0.4 eV per atom on average, and a compound carries its elements' errors in proportion.", "A label such as Cu1 counts that element's sites, in the structure's order.", "The formation energy is relative to fcc Cu, antiferromagnetic bcc Cr, ω-Zr (lower in r²SCAN than its usual form) and orthorhombic S₈.", "Its gap is called direct or indirect in the zone of the magnetic cell, which is twice as large as the crystal's primitive cell and folds its bands.", "r²SCAN can choose the wrong magnetic order, or give one to a crystal that really has none."], "caution": "Some of these results are doubtful; see the notes after them.", "structure": {"cell": {"a": 6.084, "b": 3.594, "c": 11.688, "beta": 91.95}, "sites": [["Cu", "1a", 0, 0, 0], ["Cu", "1h", 0.5, 0.5, 0.5], ["Cr", "2m", 0.0164, 0, 0.2579], ["Zr", "2n", 0.4967, 0.5, 0.243], ["S", "2m", 0.3175, 0, 0.1192], ["S", "2m", 0.3149, 0, 0.6281], ["S", "2n", 0.143, 0.5, 0.8632], ["S", "2n", 0.1747, 0.5, 0.3744]], "relaxed_in": "r²SCAN", "before_relaxation": {"source": "a calculated one from the Materials Project", "space_group": "P2/m", "cell": {"a": 6.059, "b": 3.583, "c": 11.694, "beta": 90.22}, "sites": [["Cu", "1a", 0, 0, 0], ["Cu", "1h", 0.5, 0.5, 0.5], ["Cr", "2m", 0.012, 0, 0.2576], ["Zr", "2n", 0.4821, 0.5, 0.2446], ["S", "2m", 0.3176, 0, 0.1171], ["S", "2m", 0.3259, 0, 0.6265], ["S", "2n", 0.1438, 0.5, 0.8615], ["S", "2n", 0.1561, 0.5, 0.3768]]}}, "values": {"formation_energy_eV_per_atom": -1.158, "energy_above_hull_meV_per_atom": 85, "cohesive_energy_eV_per_atom": 4.71, "band_gap_eV": 0.35, "gap_is_direct": false, "least_direct_gap_eV": 0.36, "density_g_per_cm3": 4.36, "volume_Å3_per_atom": 18.24, "magnetic_order": "antiferromagnetic", "kind_of_order_is_decided_in_this_method": true, "net_moment_μB_per_formula_unit": 0.0, "dimensions_of_bonding": 3, "is_polar": false, "nearest_neighbours_Å": {"Cu–S": 2.34, "Cr–S": 2.43, "Zr–S": 2.53}, "neighbours": {"Cu1": "6 S (2 at 2.34 and 4 at 2.58 Å) [CuS₆ octahedron, angles 85 to 95°]", "Cu2": "6 S (2 at 2.42 and 4 at 2.62 Å) and 2 Zr at 3.00 Å [CuS₆ octahedron, angles 87 to 93°]", "Cr": "6 S at 2.43 to 2.49 Å [CrS₆ octahedron, angles 85 to 95°]", "Zr": "6 S (3 at 2.53, 1 at 2.56 and 2 at 2.59 Å) and 1 Cu at 3.00 Å [ZrS₆ octahedron, angles 85 to 95°]", "S1": "1 Cu at 2.34 Å, 1 Cr at 2.49 Å and 2 Zr at 2.53 Å", "S2": "1 Cr at 2.45 Å, 2 Zr at 2.59 Å and 2 Cu at 2.62 Å", "S3": "2 Cr at 2.47 Å, 1 Zr at 2.56 Å and 2 Cu at 2.58 Å", "S4": "1 Cu at 2.42 Å, 2 Cr at 2.43 Å and 1 Zr at 2.53 Å"}, "shortest_distances_of_other_pairs_Å": {"Cu–Cr": 3.01, "Cr–Zr": 3.44, "Cu–Cu": 3.59, "Cr–Cr": 3.59, "Zr–Zr": 3.59}, "lowest_mixture_of_other_formulas": [{"formula": "CuCr2S4", "space_group": "Fd-3m", "share_of_atoms": 0.5, "formation_energy_eV_per_atom": -0.89, "structure_is_from": "the Materials Project"}, {"formula": "CuZr2S4", "space_group": "Fd-3m", "share_of_atoms": 0.5, "formation_energy_eV_per_atom": -1.546, "structure_is_from": "the Materials Project"}], "energy_above_that_mixture_meV_per_atom": 60}, "notes_on_the_results": {"notes": ["DFT reaches this structure both by itself and after a learned potential has taken the relaxation's first steps. No distortion of lower symmetry was looked for, except any that an order of spins or orbitals brings, so the crystal may be unstable against one.", "Through its 6 S, Cu1 shares faces with 2 Cr, edges with 2 Cu, and corners with 4 Cr and 8 Zr. Through its 6 S, Cu2 shares faces with 2 Zr, edges with 2 Cu, and corners with 8 Cr and 4 Zr. Through its 6 S, Cr shares a face with 1 Cu, edges with 2 Cr and 4 Zr, and corners with 6 Cu. Through its 6 S, Zr shares a face with 1 Cu, edges with 4 Cr and 2 Zr, and corners with 6 Cu.", "The crystal lies 85 meV per atom above another structure of this formula, one from the Materials Project in space group Imma. That structure has a formation energy of −1.243 eV per atom and 18.8 Å³ per atom, and is listed with 14 atoms in its primitive cell. On its own mesh of k-points, that structure's gap is 0.3 eV in r²SCAN (a full calculation may find another magnetic order, and a gap that differs by about 1 eV).", "Without a U, the gap in r²SCAN of a compound with moments on an open d shell can be several times too narrow."]}, "run_times": {"relaxation_and_ground_state": ["The learned potential PET-OMat, first guess at the structure, which DFT may not use (14 atoms): 19 s on 4 vCPUs (Intel Xeon).", "r²SCAN single point, 5 runs (14 atoms): from 9 s (32 k-points, spin-polarised) to 24 s (72 k-points, spin-polarised, light settings) on 4 vCPUs, summing to 76 s.", "r²SCAN single point, 23 runs (spin-polarised): from 7 s (28 atoms, 36 k-points, light settings) to 30 s (28 atoms, 84 k-points) on 16 vCPUs, summing to 5.1 min.", "r²SCAN relaxation, 2 runs (14 atoms, spin-polarised): 11 s (32 k-points, 5 steps) and 32 s (84 k-points, 7 steps) on 16 vCPUs.", "r²SCAN single point with band energies, 2 runs (28 atoms, 84 k-points, spin-polarised): 33 s (bands at 11 k-points) and 90 s (bands at 109 k-points) on 16 vCPUs (Intel Xeon).", "Together these used 2.2 vCPU-hours."]}}